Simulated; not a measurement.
{"material": "Hf0.5Zr0.5O2 with Ti on 6.25% of the cation sites, as a (111) film at 0% biaxial strain", "series": ["Hf0.5Zr0.5O2 with 2 X on cation sites, in a cell of 32 formula units, as a (111) film at 0% strain: the element X changes", "Fluorite oxides with 2 Ti on cation sites, in a cell of 32 formula units, as a (111) film at 0% strain: the host changes", "Hf0.5Zr0.5O2 with n Ti on cation sites, in a cell of 32 formula units, as a (111) film at 0% strain: the number n changes", "Hf0.5Zr0.5O2 with 2 Ti on cation sites, in a cell of 32 formula units, as a (111) film: the strain changes"], "method": "Plane-wave PAW DFT in our DFT code, with static nuclei, in a neutral periodic cell of 32 formula units, Hf15Zr15Ti2O64. Structures were searched with the learned potential PET-MAD, which also proposed the steps, and relaxed on r²SCAN+rVV10's forces at the k-point (¼, ¼, ¼). Values in r²SCAN, PBEsol and LDA are each relaxed again in that functional, on its own lattice, and HSE06's are single points on the r²SCAN+rVV10 structures. Energies, gaps and charges are taken on four k-points that include Γ, after a search for lower electronic states, which also tries spin in the main method, and in the others if the gap is narrow. A gap is between the last filled and the first empty level there, a defect's included. The smooth cutoff is centred at 570 eV, or 510 eV in HSE06. The film is a bulk cell with no surfaces, whose plane is held at this strain from the same composition's stress-free polar phase (positive is tensile). It can stretch and shear out of that plane. The polar phase's long axis is a, its polar and spacer layers alternate along b, and its polar axis is c. Space groups are those of the pure oxides. Each phase was tested for a plateau by relaxing its atoms further, towards 0.001 eV/Å, and then its cell if they moved, and any fall of over 0.5 meV per formula unit was kept. The cations are in one fixed quasi-random arrangement. Coordinations are Hoppe's effective ones, with their weighted bond lengths. The search for the tetragonal phase leans against forms in which Hf and Zr lose their eighth bond, and of two searches for a sevenfold phase, one that keeps it whole is preferred to one that half collapses. Each rival phase is clamped to the same plane, in the lowest of the orientations that fit it best. The polar phase has the film's named orientation, and is listed again in its own lowest one, which is the fair match for its rivals. Lattices are in the first one's axes. The orientations that are tried follow the pure phase's shape and symmetry, so with dopants or vacancies an untried one can lie lower. The other methods keep the main one's orientations, which needn't be their lowest, as the functionals differ in how far they favour a denser one. A phase that wasn't found may last in an orientation that fits less well. Two cells' levels are lined up by the mean electrostatic potential at their O atoms. There is no vibrational, surface or interface energy.", "known_errors": ["The checks against measurements give mean differences, for r²SCAN+rVV10 unless another method is named. Our marks were set beforehand. A value's is in brackets, and changes between compositions or stresses have to be within 50% of their size, with 80% going the right way.", "The polar phase's lattice constants, against measured ones of HfO2 with Ce, Y or Zr and of ZrO2: 0.6% off on 16 values (mark 1%). This met our marks.", "The HSE06 gap, against a film of Hf0.5Zr0.5O2: 6% too high on 1 value (mark 10%). This met our marks.", "The tetragonal phase's energy over the monoclinic's at 0 K, against the heats of that change in hot HfO2 and ZrO2: 28% too high on 2 values (mark 30%); the change is 98% off. This missed our marks.", "Whether the dopants with which one lab found a high remanent polarisation (Y, La, Sr, Ba, Nd, Sm and Er) favour polar over monoclinic HfO2, at 6.25%, more than those with a low one (Al, Ga, In, Mg, Co and Ni): 42 of 42 pairs go the right way. This met our marks. The order within either group wasn't tested.", "Which way HfO2's phases move with more Y, Sr, Ba, Mg or Ce, against experiment: 5 of 6 go the right way. This met our marks. The wrong one is Mg's.", "Other dopants weren't checked, nor the effects of vacancies or strain.", "VASP's r²SCAN+rVV10 differs by 6% on 23 energies (of 36 meV per formula unit on average).", "In undoped crystals, on 33 energies (of 47 meV per formula unit on average), the differences from the RPA are 6% for r²SCAN+rVV10, 33% for r²SCAN, 13% for PBEsol, 35% for LDA and 50% for HSE06.", "A doped cell's stress-free phases are searched twice, the second time harder. So a lower form may remain.", "Another quasi-random arrangement of the dopants changed 84 energies between phases by 24% on average, and 28 meV per formula unit at most."], "doubts": ["Some of these results are doubtful; see the notes after them."], "energy_over_the_polar_phase_meV_per_formula_unit": {"monoclinic (P2₁/c)": {"r²SCAN+rVV10": 30.1, "r²SCAN": 9.9, "PBEsol": 21.7, "LDA": 45.0, "HSE06": -5.9, "methods_agree_on_the_sign": "no"}, "antipolar orthorhombic (Pbca)": {"r²SCAN+rVV10": -12.8, "r²SCAN": -7.2, "PBEsol": -10.6, "LDA": -13.4, "HSE06": -5.5, "methods_agree_on_the_sign": "yes"}, "tetragonal (P4₂/nmc)": {"r²SCAN+rVV10": 38.4, "r²SCAN": 35.6, "PBEsol": 36.3, "LDA": 33.7, "HSE06": 32.0, "methods_agree_on_the_sign": "yes"}, "best-oriented polar": {"r²SCAN+rVV10": 0.0, "r²SCAN": 0.0, "PBEsol": 0.0, "LDA": 0.0, "HSE06": 0.0, "methods_agree_on_the_sign": "too close to tell"}}, "lowest_of_these": {"r²SCAN+rVV10": "antipolar", "r²SCAN": "antipolar", "PBEsol": "antipolar", "LDA": "antipolar", "HSE06": "monoclinic or antipolar (within 2 meV)"}, "changes": {"from": "Hf0.5Zr0.5O2 with Ti on 6.25% of the cation sites, stress-free", "the monoclinic (P2₁/c) phase's energy over that of the polar phase in the film's named orientation, in meV per formula unit": {"r²SCAN+rVV10": 72.3, "r²SCAN": 68.3, "PBEsol": 81.7, "LDA": 93.1, "HSE06": 63.0, "methods_agree_on_the_sign": "yes"}, "the antipolar orthorhombic (Pbca) phase's energy over that of the polar phase in the film's named orientation, in meV per formula unit": {"r²SCAN+rVV10": 1.1, "r²SCAN": 1.7, "PBEsol": 0.9, "LDA": 0.7, "HSE06": 0.5, "methods_agree_on_the_sign": "too close to tell"}, "the tetragonal (P4₂/nmc) phase's energy over that of the polar phase in the film's named orientation, in meV per formula unit": {"r²SCAN+rVV10": -3.1, "PBEsol": -3.9, "LDA": -0.8, "HSE06": -5.4, "methods_agree_on_the_sign": "too close to tell", "note": "The other case's record lists a doubt on this."}, "the polar phase's gap, in eV": {"r²SCAN+rVV10": 0.0, "r²SCAN": 0.0, "PBEsol": 0.0, "LDA": 0.0, "HSE06": 0.0, "methods_agree_on_the_sign": "too close to tell"}, "the polar phase's last filled and first empty levels, in eV": {"HSE06": [0.0, 0.0]}}, "phases": {"polar orthorhombic (Pca2₁)": {"search": "PET-MAD relaxed 17 starts, of which 17 kept this phase, and r²SCAN+rVV10 refined 1.", "r²SCAN+rVV10": {"a_b_c_A": [5.244, 5.018, 5.047], "volume_per_cation_site_A3": 33.2, "by_element": {"Ti": {"coordination": 5.9, "bond_A": 2.015, "bader_charge_e": 2.36}, "Hf": {"coordination": 6.8, "bond_A": 2.13, "bader_charge_e": 2.73}, "Zr": {"coordination": 6.7, "bond_A": 2.142, "bader_charge_e": 2.69}, "O": {"coordination": 3.4, "bond_A": 2.125, "bader_charge_e": -1.34}}, "mean_anion_shifts_from_fluorite_A": {"tetragonal_along_a": 0.36, "polar_along_c": 0.283, "antipolar_along_c": 0.282}, "mean_stress_in_the_plane_GPa": -0.2, "rms_shift_from_the_pure_phase_A": 0.05}, "r²SCAN": {"a_b_c_A": [5.266, 5.029, 5.062]}, "PBEsol": {"a_b_c_A": [5.235, 5.013, 5.039]}, "LDA": {"a_b_c_A": [5.186, 4.975, 4.996]}, "gap_eV": {"r²SCAN+rVV10": 3.4, "r²SCAN": 3.4, "PBEsol": 3.02, "LDA": 3.04, "HSE06": 4.68}}, "monoclinic (P2₁/c)": {"search": "PET-MAD relaxed 18 starts, of which 18 kept this phase, and r²SCAN+rVV10 refined 2.", "r²SCAN+rVV10": {"a_b_c_A": [5.054, 5.162, 5.387], "angles_deg": [84.9, 88.3, 90.5], "volume_per_cation_site_A3": 34.98, "by_element": {"Ti": {"coordination": 5.3, "bond_A": 1.962, "bader_charge_e": 2.36}, "Hf": {"coordination": 6.3, "bond_A": 2.117, "bader_charge_e": 2.73}, "Zr": {"coordination": 6.2, "bond_A": 2.123, "bader_charge_e": 2.69}, "O": {"coordination": 3.1, "bond_A": 2.111, "bader_charge_e": -1.34}}, "mean_stress_in_the_plane_GPa": 2.8}, "r²SCAN": {"a_b_c_A": [5.068, 5.174, 5.409], "angles_deg": [84.8, 88.4, 90.6]}, "PBEsol": {"a_b_c_A": [5.052, 5.156, 5.382], "angles_deg": [84.8, 88.2, 90.5]}, "LDA": {"a_b_c_A": [5.012, 5.118, 5.328], "angles_deg": [84.9, 88.2, 90.4]}, "gap_eV": {"r²SCAN+rVV10": 3.72, "PBEsol": 3.29, "LDA": 3.3, "HSE06": 5.0}, "last_filled_and_first_empty_levels'_shifts_from_the_polar_phase_eV": {"HSE06": [-0.17, 0.15]}}, "antipolar orthorhombic (Pbca)": {"search": "PET-MAD relaxed 19 starts, of which 19 kept this phase, and r²SCAN+rVV10 refined 2.", "r²SCAN+rVV10": {"a_b_c_A": [5.231, 5.001, 5.053], "angles_deg": [90.2, 90.1, 90.3], "volume_per_cation_site_A3": 33.05, "by_element": {"Ti": {"coordination": 6.4, "bond_A": 2.045, "bader_charge_e": 2.36}, "Hf": {"coordination": 6.9, "bond_A": 2.136, "bader_charge_e": 2.73}, "Zr": {"coordination": 6.8, "bond_A": 2.148, "bader_charge_e": 2.69}, "O": {"coordination": 3.4, "bond_A": 2.132, "bader_charge_e": -1.34}}, "mean_stress_in_the_plane_GPa": 1.4}, "r²SCAN": {"a_b_c_A": [5.245, 5.014, 5.069], "angles_deg": [90.2, 90.2, 90.4]}, "PBEsol": {"a_b_c_A": [5.224, 4.995, 5.046], "angles_deg": [90.2, 90.1, 90.3]}, "LDA": {"a_b_c_A": [5.182, 4.957, 5.002], "angles_deg": [90.2, 90.0, 90.3]}, "gap_eV": {"r²SCAN+rVV10": 3.39, "r²SCAN": 3.36, "PBEsol": 3.01, "LDA": 3.05, "HSE06": 4.65}, "last_filled_and_first_empty_levels'_shifts_from_the_polar_phase_eV": {"HSE06": [-0.11, -0.14]}}, "tetragonal (P4₂/nmc)": {"search": "PET-MAD relaxed 27 starts, of which 27 kept this phase, and r²SCAN+rVV10 refined 4.", "r²SCAN+rVV10": {"a_b_c_A": [5.073, 5.202, 5.068], "angles_deg": [87.8, 91.7, 89.9], "volume_per_cation_site_A3": 33.39, "by_element": {"Ti": {"coordination": 4.5, "bond_A": 1.901, "bader_charge_e": 2.34}, "Hf": {"coordination": 6.3, "bond_A": 2.12, "bader_charge_e": 2.73}, "Zr": {"coordination": 6.7, "bond_A": 2.151, "bader_charge_e": 2.7}, "O": {"coordination": 3.2, "bond_A": 2.118, "bader_charge_e": -1.35}}, "mean_stress_in_the_plane_GPa": 0.3, "rms_shift_from_the_pure_phase_A": 0.2, "share_of_Hf_and_Zr_with_eight_bonds_of_those_that_vacancies_allow": 0.7}, "r²SCAN": {"a_b_c_A": [5.094, 5.235, 5.077], "angles_deg": [87.6, 91.8, 89.7]}, "PBEsol": {"a_b_c_A": [5.066, 5.193, 5.062], "angles_deg": [87.8, 91.7, 89.9]}, "LDA": {"a_b_c_A": [5.024, 5.119, 5.014], "angles_deg": [88.2, 91.7, 90.2]}, "gap_eV": {"r²SCAN+rVV10": 3.89, "r²SCAN": 3.85, "PBEsol": 3.46, "LDA": 3.41, "HSE06": 5.18}, "last_filled_and_first_empty_levels'_shifts_from_the_polar_phase_eV": {"HSE06": [-0.16, 0.34]}}, "non-polar orthorhombic (Pbcn)": {"search": "PET-MAD relaxed 2 starts, of which 0 kept this phase, and r²SCAN+rVV10 refined 1.", "not_found": "In r²SCAN+rVV10 it relaxed to a structure nearer to the monoclinic phase. It ended 0.20 Å rms from the pure monoclinic phase, with 0 atoms over 0.7 Å from its sites, and 39% of the way to the Pbcn phase. That end lies at +25.7 meV per formula unit from the polar phase."}, "best-oriented polar": {"search": "PET-MAD relaxed 21 starts, of which 21 kept this phase, and r²SCAN+rVV10 refined 2.", "r²SCAN+rVV10": {"a_b_c_A": [5.244, 5.018, 5.047], "volume_per_cation_site_A3": 33.2, "by_element": {"Ti": {"coordination": 5.9, "bond_A": 2.015, "bader_charge_e": 2.36}, "Hf": {"coordination": 6.8, "bond_A": 2.13, "bader_charge_e": 2.73}, "Zr": {"coordination": 6.7, "bond_A": 2.142, "bader_charge_e": 2.69}, "O": {"coordination": 3.4, "bond_A": 2.125, "bader_charge_e": -1.34}}, "mean_stress_in_the_plane_GPa": -0.2}, "r²SCAN": {"a_b_c_A": [5.266, 5.029, 5.062]}, "PBEsol": {"a_b_c_A": [5.235, 5.013, 5.039]}, "LDA": {"a_b_c_A": [5.186, 4.975, 4.996]}, "gap_eV": {"r²SCAN+rVV10": 3.4, "r²SCAN": 3.4, "PBEsol": 3.02, "LDA": 3.04, "HSE06": 4.68}, "last_filled_and_first_empty_levels'_shifts_from_the_polar_phase_eV": {"HSE06": [0.0, 0.0]}}}, "r²SCAN+rVV10_structure_of_the_polar_phase": {"cell_A": [[10.488, -0.002, -0.005], [0.003, 10.035, -0.005], [0.003, -0.002, 10.093]], "fractional_positions": {"Ti": "0.0202 0.0036 0.0018; 0.2302 0.5039 0.2539", "Hf": "0.0165 0.0097 0.4997; 0.9830 0.2391 0.7509; 0.0158 0.5082 0.4989; 0.9869 0.7418 0.2515; 0.2656 0.2424 0.5002; 0.2647 0.7382 0.4955; 0.4851 0.2452 0.2530; 0.4833 0.2428 0.7502; 0.5162 0.5102 0.9994; 0.5157 0.5085 0.4992; 0.4830 0.7387 0.2488; 0.7334 0.0112 0.7499; 0.7676 0.2396 0.9979; 0.7666 0.2412 0.4993; 0.7658 0.7453 0.0026", "Zr": "0.9859 0.2394 0.2471; 0.0170 0.5093 0.0027; 0.9845 0.7435 0.7494; 0.2340 0.0094 0.2488; 0.2326 0.0077 0.7523; 0.2630 0.2433 0.0005; 0.2333 0.5090 0.7481; 0.2661 0.7397 0.0022; 0.5145 0.0103 0.0009; 0.5144 0.0088 0.4991; 0.4834 0.7418 0.7480; 0.7355 0.0086 0.2476; 0.7357 0.5080 0.2496; 0.7350 0.5090 0.7514; 0.7654 0.7425 0.4997", "O": "0.1344 0.1450 0.1264; 0.1171 0.1456 0.3774; 0.1331 0.1464 0.6273; 0.1088 0.1397 0.8806; 0.0703 0.4125 0.1852; 0.1853 0.4126 0.4257; 0.0655 0.4092 0.6779; 0.1823 0.4100 0.9279; 0.1407 0.6386 0.1326; 0.1161 0.6435 0.3758; 0.1323 0.6460 0.6248; 0.1154 0.6478 0.8786; 0.0646 0.9106 0.1730; 0.1817 0.9087 0.4280; 0.0646 0.9121 0.6790; 0.1800 0.9140 0.9369; 0.3847 0.1146 0.1272; 0.3656 0.1070 0.3756; 0.3827 0.1069 0.6259; 0.3637 0.1091 0.8760; 0.3130 0.3539 0.1882; 0.4348 0.3379 0.4346; 0.3156 0.3402 0.6800; 0.4330 0.3416 0.9316; 0.3871 0.6083 0.1221; 0.3612 0.6003 0.3679; 0.3821 0.6056 0.6202; 0.3667 0.6053 0.8732; 0.3182 0.8424 0.1804; 0.4327 0.8363 0.4305; 0.3130 0.8391 0.6786; 0.4308 0.8431 0.9281; 0.6356 0.1469 0.1251; 0.6167 0.1469 0.3744; 0.6329 0.1470 0.6250; 0.6148 0.1461 0.8748; 0.5658 0.4117 0.1811; 0.6834 0.4105 0.4314; 0.5645 0.4123 0.6817; 0.6845 0.4110 0.9324; 0.6358 0.6457 0.1248; 0.6145 0.6443 0.3747; 0.6330 0.6442 0.6246; 0.6160 0.6472 0.8765; 0.5653 0.9103 0.1812; 0.6839 0.9125 0.4321; 0.5652 0.9124 0.6815; 0.6840 0.9125 0.9317; 0.8895 0.1010 0.1173; 0.8677 0.1058 0.3729; 0.8827 0.1049 0.6228; 0.8637 0.1088 0.8714; 0.8187 0.3387 0.1780; 0.9329 0.3402 0.4302; 0.8156 0.3389 0.6803; 0.9333 0.3432 0.9286; 0.8869 0.6086 0.1264; 0.8675 0.6060 0.3757; 0.8844 0.6056 0.6256; 0.8660 0.6142 0.8776; 0.8153 0.8368 0.1850; 0.9347 0.8410 0.4302; 0.8153 0.8406 0.6836; 0.9364 0.8547 0.9372"}}, "notes_on_the_results": {"doubts": ["The cell that is listed as the monoclinic phase is strongly distorted, and lies 27% of the way to the polar phase."]}, "run_times": ["one phase's search with PET-MAD, and its r²SCAN+rVV10 relaxations in our DFT code, 5 runs (96 atoms): 172 to 412 s each on 4 vCPUs (AMD EPYC).", "one phase's search with PET-MAD, and its r²SCAN+rVV10 relaxations in our DFT code, 5 runs (96 atoms): 161 to 458 s each on 8 vCPUs (AMD EPYC).", "tighter r²SCAN+rVV10 relaxations of the phases in our DFT code, 6 runs (96 atoms): 58 to 198 s each on 8 vCPUs (AMD EPYC, Intel Xeon).", "one phase's r²SCAN+rVV10 relaxations in our DFT code as a clamped film, with starts and steps from PET-MAD, 6 runs (96 atoms): 114 to 491 s each on 8 vCPUs (AMD EPYC, Intel Xeon).", "r²SCAN+rVV10 single points in our DFT code, with a search for lower electronic states and Bader charges (96 atoms): 4,031 s on 8 vCPUs (Intel Xeon).", "the phases, bands and saddle relaxed again in r²SCAN, in our DFT code, with steps from PET-MAD (96 atoms): 3,981 s on 8 vCPUs (Intel Xeon).", "tighter r²SCAN relaxations of the phases in our DFT code (96 atoms): 964 s on 8 vCPUs (Intel Xeon).", "r²SCAN single points in our DFT code, with a search for lower electronic states (96 atoms): 3,084 s on 8 vCPUs (Intel Xeon).", "the phases, bands and saddle relaxed again in PBEsol, in our DFT code, with steps from PET-MAD (96 atoms): 1,483 s on 8 vCPUs (Intel Xeon).", "tighter PBEsol relaxations of the phases in our DFT code (96 atoms): 346 s on 8 vCPUs (Intel Xeon).", "PBEsol single points in our DFT code, with a search for lower electronic states (96 atoms): 336 s on 8 vCPUs (Intel Xeon).", "the phases, bands and saddle relaxed again in LDA, in our DFT code, with steps from PET-MAD (96 atoms): 3,110 s on 8 vCPUs (Intel Xeon).", "tighter LDA relaxations of the phases in our DFT code (96 atoms): 246 s on 8 vCPUs (Intel Xeon).", "LDA single points in our DFT code, with a search for lower electronic states (96 atoms): 224 s on 8 vCPUs (Intel Xeon).", "HSE06 single points in our DFT code, with a search for lower electronic states (96 atoms): 3,025 s on 16 vCPUs (AMD EPYC).", "r²SCAN+rVV10 single points in our DFT code, with a search for lower electronic states (96 atoms): 331 s on 8 vCPUs (Intel Xeon).", "HSE06 single points in our DFT code, with a search for lower electronic states (96 atoms): 75 s on one H100."]}